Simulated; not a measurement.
{"formula": "AlV2O4", "space_group": "I4_1/amd", "property": "thermal expansion", "method": {"name": "harmonic phonons by finite displacements in r²SCAN+U", "program": "Our DFT code for the forces and phonopy 4.13 for the interpolation, with our own scripts for the force constants and sums", "known_error": "In our tests of r²SCAN, 11 of 136 crystals with a measured structure had an imaginary mode, and in 7 crystals whose lowest mode was at 20i to 73i cm⁻¹, VASP's lay within 9 cm⁻¹ of it."}, "notes": ["The electrons are smeared by 0.15 eV, which weakens any anomaly that comes from the Fermi surface.", "r²SCAN can invent an imaginary mode in a magnetic metal: in our test it gave a stable ferromagnet (hcp Co) a large one, in two programs.", "The k-points can move a metal's low modes far: in our tests a denser mesh raised one by half in one metal, and made a large imaginary one real in another.", "Wavevectors q are in the reciprocal axes of the conventional cell.", "The remaining notes are on the crystal's structure and ground state.", "r²SCAN+U can choose the wrong magnetic order, or give one to a crystal that really has none."], "caution": "Some of these results are doubtful; see the notes after them.", "structure": {"origin_choice": 2, "cell": {"a": 5.807, "c": 8.381}, "sites": [["Al", "4a", 0, 0.75, 0.125], ["V", "8d", 0, 0, 0.5], ["O", "16h", 0, -0.0014, 0.2494]], "relaxed_in": "r²SCAN+U (U = 1 eV on V)", "starting_structure": "a calculated one from the Materials Project"}, "values": {"mean_linear_expansion_at_300_K_1e-6_per_K": null}, "ground_state": {"method": "r²SCAN+U", "program": "our DFT code", "energy_above_hull_meV_per_atom": 0, "magnetic_order": "antiferromagnetic"}, "notes_on_the_results": {"notes": ["No expansion was calculated, since the quasi-harmonic approximation needs every phonon to be real.", "The imaginary modes weren't calculated again with more k-points, although too few can make one where the bands are steep.", "There are imaginary modes at 3 of the 4 wavevectors that were calculated. The lowest calculated mode is 275i cm⁻¹ at q = (1/2, 0, 1/2). It has 71% of its kinetic energy on V and 22% on O, and moves the atoms mostly perpendicular to c. V moves furthest. So the crystal, as calculated, would distort at 0 K.", "Its d or f orbitals are ordered, and how its modes split depends on which of their states the search found.", "The remaining notes are on the crystal's structure and ground state.", "The crystal comes out as a metal with its U, which suits insulators: a U favours moments, and an order of charges or orbitals that would open a gap can be missed."]}, "run_times": {"this_property": ["Our DFT code, r²SCAN+U single point, 35 runs (spin-polarised): from 14 s (14 atoms, 8×8×8 k-mesh) to 2.4 min (28 atoms, 256 k-points) on 16 vCPUs, summing to 51 min.", "phonopy, phonon spectrum and thermal properties from given force constants (14 atoms): 2 s on 4 vCPUs (Intel Xeon).", "phonopy, phonon density of states from given force constants (14 atoms): 2 s on 4 vCPUs (Intel Xeon).", "Together these used 14 vCPU-hours."]}}